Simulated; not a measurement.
{"formula": "MgSn2O3", "space_group": "Pnma", "property": "point defect", "of": {"defect": "Co on Mg's site"}, "method": {"name": "r²SCAN supercell at one k-point, searched from several starting structures in PBEsol, relaxed in VASP, given its energies by single points in our DFT code, corrected for its size, and set against HSE06's band edges", "program": "VASP 6.6.1 for the supercells' structures, with our DFT code for their energies, our DFT code for the band edges and the permittivity, and pydefect 0.10.1 for the correction", "known_error": "Twenty-nine levels of Ti to Cu, nearly all in tetrahedral semiconductors, were 0.2 eV from measured ones on average, but both in gaps of over 3.5 eV were 0.8 too high; formation energies were 0.5 eV off for Schottky and Frenkel pairs, nearly all in halides, and a like calculation of neutral oxygen vacancies was 0.8 eV off. All those tests but the oxygen vacancies' had VASP's energies for the supercells, and not our DFT code's. The cells weren't relaxed again in our DFT code, which would usually change the energies only slightly."}, "notes": ["Charges from +3 to −3 were calculated, in a supercell of 96 atoms whose images lie 9.6 Å apart. There, at one mean-value k-point, away from Γ, VASP relaxed 39 defect structures with PBEsol, and then, with r²SCAN, the best at each charge that the defect held. A relaxation stops, often at its first step in the second functional, once it is predicted to gain under 4 meV more in the first or 8 meV in the second, and that gain is counted. One that runs out of steps may have up to 50 meV left. The size correction (after Kumagai and Oba) uses a static permittivity of 12 to 20 by axis.", "Where Co has a partly filled d or f shell, its levels are less sure, since r²SCAN misplaces such a shell.", "The remaining notes are on the crystal's structure and ground state.", "The gap in r²SCAN is typically 20 to 30% too narrow, by our tests."], "caution": "Some of these results are doubtful; see the notes after them.", "values": {"host_band_gap_eV": 1.62, "stable_charges": [0, -1], "transition_levels": [{"charges": "0/-1", "above_valence_band_eV": 1.52, "below_conduction_band_eV": 0.1}], "formation_energy_with_fermi_level_at_valence_band_top_eV": {"+1": 0.96, "0": 0.56, "-1": 2.08, "-2": 3.94, "-3": 6.28}, "formation_energy_with_fermi_level_in_mid_gap_eV": 0.56, "growth_for_these_energies": {"favours_the_defect": "most", "chemical_potentials_from_elements_at_0_K_eV": {"Co": 0.0, "Mg": -3.18}, "in_equilibrium_with": ["the phases into which the crystal would decompose, in its place", "elemental Co", "elemental Sn", "solid SnO₂ from the Materials Project", "solid Mg₂SnO₄ from Alexandria"]}, "unpaired_electrons": {"0": 3, "-1": 2}}, "structure": {"cell": {"a": 6.298, "b": 3.62, "c": 16.485}, "sites": [["Mg", "4c", 0.2205, 0.25, 0.1681], ["Sn", "4c", 0.2677, 0.25, 0.5037], ["Sn", "4c", 0.3571, 0.25, 0.8326], ["O", "4c", 0.0409, 0.25, 0.2675], ["O", "4c", 0.088, 0.25, 0.0513], ["O", "4c", 0.1771, 0.25, 0.6346]], "relaxed_in": "r²SCAN", "starting_structure": "a calculated one from the Open Quantum Materials Database"}, "ground_state": {"method": "r²SCAN", "program": "our DFT code", "energy_above_hull_meV_per_atom": 101, "magnetic_order": "none"}, "notes_on_the_results": {"notes": ["Aligned by the mean electrostatic potential, HSE06's valence-band top lies 0.23 eV below r²SCAN's, and its conduction-band bottom 0.12 eV above r²SCAN's, whose gap is 1.27 eV with the supercell's settings. These values leave out spin–orbit coupling, which hardly changes the ground state's gap. Unless it is said below, a deep level stays put while those edges move, so its depth changes by that edge's shift.", "The formation energies and levels are from single points in our DFT code with r²SCAN, at the same k-point, on the structures that VASP relaxed: the perfect cell's and the defect's at charges of +3, +1, 0, −1, −2 and −3. The elements' energies are our DFT code's too, as the chemical potentials are. The structures, the spins and the orbitals that decide which states count are VASP's. So are r²SCAN's own gap and band edges above.", "No positive state was found to be stable in the gap (though the crossing (+1/0) lies only 0.41 eV inside the valence band).", "At a charge of 0, with three unpaired electrons and 91% of the atoms' spin on one Co, it has 4 O at 1.96 to 2.01 Å, where Mg had 5 O at 1.99 to 2.28 Å (of which 1 O is now 2.62 Å away). At a charge of −1, with two unpaired electrons and 89% of the atoms' spin on one Co, it has 5 O at 1.95 to 2.42 Å, where Mg had 5 O at 1.99 to 2.28 Å, and lies 0.4 Å off the site.", "These energies put the crystal 101 meV per atom above its competing phases of other formulas, so it is taken as level with them, which narrows the chemical potentials' range or fixes them.", "With the Fermi level at the valence-band top, the formation energy is 3.26 eV at a charge of +3. By these runs that charge is never stable, and in a larger cell the defect may not keep it.", "O₂ is taken as no richer than at 1000 K and 1 bar, and all else is at 0 K. No growth is in equilibrium with so unstable a crystal. Its own atoms' chemical potentials are on average 0.10 eV higher than those that are used, and one element's may be many times that, which would shift the formation energies, but not the levels.", "At a charge of +1, −2 and −3, where it isn't stable, the last carriers may be the band's own, which only so small a cell holds near the defect. The level (0/−1) lies inside r²SCAN's own conduction band, and would leave the gap if it moved with that edge to HSE06's. The level (0/−1) lies so near the conduction-band bottom that the charge −1 may not be stable. Only the nearest neighbours are listed, so longer bonds may be left out."]}, "run_times": {"this_property": ["Our DFT code, r²SCAN single point (24 atoms, 30 k-points): 14 s on 4 vCPUs (AMD EPYC).", "Our DFT code, HSE06 single point with band energies (24 atoms, 64 k-points, bands at 1 k-point): 2.7 min on 32 vCPUs (AMD EPYC).", "Our DFT code, r²SCAN single point with band energies (24 atoms, 64 k-points, bands at 4 k-points): 30 s on 4 vCPUs (AMD EPYC).", "Our DFT code, r²SCAN DFPT Γ-point phonons, permittivity and Born charges with their ground state (24 atoms, 48 k-points, 231-point k-mesh for the density and further k-points of its own for the field's response): 4.8 min on 16 vCPUs (AMD EPYC).", "pydefect, finite-size charge corrections, 40 runs: 2 to 4 s each on 4 vCPUs, summing to 1.7 min.", "Our DFT code, r²SCAN single point, 7 runs (96 atoms, 1 k-point): from 46 s to 2.6 min (spin-polarised, charged cell) on 4 vCPUs (Intel Xeon), summing to 11 min.", "Its runs, timed or not, include those on the perfect crystal, and any on an element, but not those behind its hull of competing phases."]}}